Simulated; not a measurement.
{"formula": "Ag2SnSe2S", "space_group": "Cmc2_1", "property": "pair of antisites", "of": {"defect": "Ag and Sn on each other's sites", "charge": 0}, "method": {"name": "r²SCAN+rVV10 supercell, relaxed in a fixed cell", "program": "dft", "known_error": "It wasn't checked against measurement; in our tests larger cells changed it by up to 0.52 eV, and may change it by more where the two atoms aren't neighbours or leave their sites."}, "notes": ["Only the neutral defect was calculated, though in a crystal with a gap a charged one may cost less.", "The values leave out spin–orbit coupling.", "The remaining notes are on the crystal's structure and ground state.", "r²SCAN+rVV10 puts Cu's and Ag's filled d levels too high, so such a compound's gap is typically 0.6 to 1.1 eV too narrow, and can close."], "caution": "Some of these results are doubtful; see the notes after them.", "structure": {"cell": {"a": 12.493, "b": 7.324, "c": 6.826}, "sites": [["Ag", "8b", 0.1465, 0.1598, 0], ["Sn", "4a", 0, 0.3315, 0.4779], ["Se", "8b", 0.1699, 0.178, 0.3801], ["S", "4a", 0, 0.3517, 0.8466]], "relaxed_in": "r²SCAN+rVV10", "starting_structure": "a calculated one from the Alexandria database"}, "values": {"energy_to_exchange_two_nearby_atoms_eV": null}, "ground_state": {"method": "r²SCAN+rVV10", "program": "dft", "energy_above_hull_meV_per_atom": 39, "magnetic_order": "none"}, "notes_on_the_results": {"notes": ["Its energy isn't settled. Of the 37 atoms over 5.1 Å away, it moves 3 by more than the 0.5 Å that is allowed. The largest such move is Ag's 0.63 Å, so the supercell may be too small for it, or the crystal unstable. In a supercell of 72 atoms that repeats every 12.5 Å, the calculation gave 1.41 eV for the exchange of Ag–Sn (4.42 Å). A lone swap's energy in this crystal may be very different, so nothing here counts as a value. A learned potential (PET-OMat) gave DFT its first guess."]}, "run_times": {"this_property": ["The learned potential PET-OMat, relaxations of a supercell with an antisite pair (72 atoms, 5 defect positions): 1.7 min on 16 vCPUs (AMD EPYC).", "r²SCAN+rVV10 relaxation in a fixed cell, 8 runs (72 atoms, 8 k-points): from 2.2 min (7 steps) to 7.2 min (27 steps) on 16 vCPUs (AMD EPYC), summing to 34 min.", "r²SCAN+rVV10 single point, 17 runs (72 atoms): from 81 s (3×3×3 k-mesh) to 2.5 min (8 k-points, spin-polarised) on 16 vCPUs (AMD EPYC), summing to 32 min.", "r²SCAN+rVV10 single point, 2 runs (12 atoms): 16 s (48 k-points) and 32 s (162 k-points) on 4 vCPUs (AMD EPYC).", "Together these used 18 vCPU-hours.", "Its runs, timed or not, include those on the perfect crystal."]}}